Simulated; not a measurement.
{"material": "amorphous B₀.₉Y₀.₁O₁.₅ on InSb", "family": "amorphous insulators on silicon, germanium and other cubic channels", "design": {"channel": "InSb", "host": "B", "guest": "Y", "share": 0.1, "nitrogen": 0}, "what": "one periodic stack of amorphous B₀.₉Y₀.₁O₁.₅ and InSb(001), with two interfaces", "formula": "In48Y9B81O147Sb40", "method": "A stack is periodic, with two abrupt interfaces on InSb(001), and has no native oxide, interlayer, hydrogen or fixed charge. Both of the channel's faces end in In. The insulator has just enough extra anions to take the electrons of the faces' cut bonds. The insulator was melted and quenched between the faces by the learned potential PET-MAD, with every mass set to 25 u, under restraints that keep the channel whole, its back bonds free of anions, the anions apart and the film unpolarised. Then r²SCAN relaxed it for up to about eight steps at one k-point, with the channel's inner planes held, and lined up the two sides by the potentials at their atoms. The insulator's edges are medians over 6 cells of the glass alone, which PET-MAD quenched and r²SCAN relaxed. They are from PBE0 with 1/ε∞ of exact exchange, in one snapshot of PET-MAD's zero-point and 300 K vibrations. The channel's edges are HSE06's at r²SCAN's lattice, with the valence edge raised as spin–orbit coupling raises r²SCAN's. The code is our DFT code, but for the channel's lattice and spin–orbit shift and the glass's ε∞, which are VASP's.", "check_against_measurements": {"summary": "This method failed its check, against internal photoemission from one group on 12 channels and photoemission from seven groups on silicon. Between channels, a change in the insulator's conduction edge over the channel's valence edge was 0.68 eV off (root mean square), where 0.5 was allowed and predicting no change gives 0.70. A change of insulator was 0.69 eV off for electrons, against 0.64, and 0.87 for holes, against 0.92. Without silica, both were about twice as far off as predicting no change. Against internal photoemission, the conduction edges of insulators other than silica lay 0.5 eV too low on silicon, on average, and 0.5 eV too high on germanium. Barriers for holes were 0.7 eV too high on average, and Al₂O₃'s and HfO₂'s on silicon 0.9 to 2.3 eV too high. Nine of the alloy channels weren't compared, SiGe among them. The channel's gap, which the barrier for electrons subtracts, is unchecked, as are the density, the permittivity and the bonds.", "properties": {}}, "caveats": ["The potential feels no long-range field, and it sets where the ions near the interface end up, and so the interface's dipole. Melting eight pairs again in r²SCAN moved their mean barriers by up to 0.7 eV, and the standard errors leave that out.", "A stack has a gap if r²SCAN gives it over 0.3 eV at its one k-point. The others are averaged in, and the mean is unsound if they are the majority.", "By our own rule, a cell is partly crystallised if its cations' strongest Bragg peak is over half a perfect crystal's. Glassy ones have 0.15 to 0.4 of it, and some lie between.", "The hybrid's gaps of these glasses can miss those of real films by about 2 eV either way. Silica's is 9.9 eV against a measured 8.9 (Afanas'ev and Stesmans, 2000)."], "caution": "Some of these results are doubtful; see the notes after them.", "this_stack": {"electron_barrier_ev": 4.601, "hole_barrier_ev": 4.59, "r2scan_gap_at_one_k_point_ev": 1.05}, "mean_of_all_stacks": {"electron_barrier_ev": 4.911, "hole_barrier_ev": 4.281, "percent_with_a_gap": 100.0}, "partly_crystallised": false, "strongest_bragg_peak_of_the_cations": 0.091, "mean_atom_of_the_channel_faces": {"bonds_to_insulator_anions": 2.688, "bonds_to_insulator_cations": 0.0, "bonds_along_the_face": 0.0, "share_with_under_four_bonds": 0.062}, "largest_force_left_ev_angstrom": 0.119, "quench_ps": 13.8, "structure_from_learned_potential": {"lattice_angstrom": [[13.113, 0.0, 0.0], [0.0, 13.113, 0.0], [0.0, 0.0, 38.44]], "sites_fractional": [["In", 0.989, 0.9874, 0.4241], ["In", 0.2423, 0.2557, 0.4309], ["In", 0.9963, 0.508, 0.4119], ["In", 0.2634, 0.7265, 0.4135], ["In", 0.4781, 0.9678, 0.4359], ["In", 0.776, 0.276, 0.419], ["In", 0.541, 0.5056, 0.4307], ["In", 0.704, 0.714, 0.4255], ["Sb", 0.1265, 0.368, 0.38], ["Sb", 0.3706, 0.1183, 0.3899], ["Sb", 0.1358, 0.8773, 0.384], ["Sb", 0.394, 0.597, 0.3799], ["Sb", 0.6204, 0.3669, 0.3803], ["Sb", 0.8771, 0.1222, 0.3815], ["Sb", 0.615, 0.8756, 0.3851], ["Sb", 0.8677, 0.6465, 0.3794], ["In", 0.9993, 0.2481, 0.3391], ["In", 0.2557, 0.0051, 0.3412], ["In", 0.0067, 0.7574, 0.3404], ["In", 0.2474, 0.4964, 0.3396], ["In", 0.4885, 0.2376, 0.3419], ["In", 0.7439, 0.9942, 0.3417], ["In", 0.4995, 0.749, 0.3412], ["In", 0.7517, 0.5027, 0.3415], ["Sb", 0.125, 0.125, 0.2985], ["Sb", 0.375, 0.375, 0.2985], ["Sb", 0.125, 0.625, 0.2985], ["Sb", 0.375, 0.875, 0.2985], ["Sb", 0.625, 0.125, 0.2985], ["Sb", 0.875, 0.375, 0.2985], ["Sb", 0.625, 0.625, 0.2985], ["Sb", 0.875, 0.875, 0.2985], ["In", 0.0, 0.0, 0.2558], ["In", 0.25, 0.25, 0.2558], ["In", 0.0, 0.5, 0.2558], ["In", 0.25, 0.75, 0.2558], ["In", 0.5, 0.0, 0.2558], ["In", 0.75, 0.25, 0.2558], ["In", 0.5, 0.5, 0.2558], ["In", 0.75, 0.75, 0.2558], ["Sb", 0.125, 0.375, 0.2132], ["Sb", 0.375, 0.125, 0.2132], ["Sb", 0.125, 0.875, 0.2132], ["Sb", 0.375, 0.625, 0.2132], ["Sb", 0.625, 0.375, 0.2132], ["Sb", 0.875, 0.125, 0.2132], ["Sb", 0.625, 0.875, 0.2132], ["Sb", 0.875, 0.625, 0.2132], ["In", 0.0, 0.25, 0.1706], ["In", 0.25, 0.0, 0.1706], ["In", 0.0, 0.75, 0.1706], ["In", 0.25, 0.5, 0.1706], ["In", 0.5, 0.25, 0.1706], ["In", 0.75, 0.0, 0.1706], ["In", 0.5, 0.75, 0.1706], ["In", 0.75, 0.5, 0.1706], ["Sb", 0.125, 0.125, 0.1279], ["Sb", 0.375, 0.375, 0.1279], ["Sb", 0.125, 0.625, 0.1279], ["Sb", 0.375, 0.875, 0.1279], ["Sb", 0.625, 0.125, 0.1279], ["Sb", 0.875, 0.375, 0.1279], ["Sb", 0.625, 0.625, 0.1279], ["Sb", 0.875, 0.875, 0.1279], ["In", 0.0018, 0.9952, 0.0848], ["In", 0.2545, 0.2476, 0.0858], ["In", 0.0036, 0.4938, 0.0861], ["In", 0.2533, 0.7465, 0.0851], ["In", 0.5054, 0.996, 0.0866], ["In", 0.744, 0.2572, 0.0839], ["In", 0.5007, 0.4993, 0.0834], ["In", 0.7447, 0.7541, 0.0868], ["Sb", 0.1403, 0.3831, 0.0439], ["Sb", 0.3832, 0.1219, 0.0452], ["Sb", 0.1181, 0.8574, 0.0424], ["Sb", 0.37, 0.622, 0.0402], ["Sb", 0.6407, 0.3967, 0.0401], ["Sb", 0.8808, 0.1301, 0.0454], ["Sb", 0.6365, 0.8848, 0.0439], ["Sb", 0.8705, 0.6205, 0.0462], ["In", 0.0371, 0.2293, 0.0077], ["In", 0.24, 0.0007, 0.0091], ["In", 0.0136, 0.6977, 0.9998], ["In", 0.255, 0.4973, 0.9904], ["In", 0.4998, 0.2709, 0.0076], ["In", 0.7611, 0.0158, 0.9994], ["In", 0.4994, 0.7637, 0.0065], ["In", 0.8012, 0.5064, 0.9887], ["B", 0.9308, 0.8782, 0.6393], ["O", 0.2304, 0.6174, 0.4765], ["B", 0.6729, 0.8056, 0.5623], ["O", 0.2779, 0.7561, 0.6149], ["B", 0.4715, 0.879, 0.7239], ["O", 0.9896, 0.4031, 0.8767], ["B", 0.0346, 0.7854, 0.5977], ["O", 0.9382, 0.5734, 0.9632], ["O", 0.344, 0.3691, 0.4463], ["O", 0.0445, 0.2687, 0.5388], ["B", 0.6369, 0.6509, 0.9489], ["O", 0.2388, 0.1032, 0.7519], ["B", 0.1549, 0.0477, 0.7546], ["B", 0.8637, 0.2258, 0.4878], ["O", 0.0656, 0.0491, 0.6628], ["B", 0.0461, 0.1844, 0.4635], ["O", 0.9182, 0.9807, 0.9763], ["O", 0.1969, 0.335, 0.5649], ["O", 0.4199, 0.8098, 0.4427], ["O", 0.0796, 0.0001, 0.8917], ["O", 0.692, 0.5532, 0.9454], ["O", 0.7907, 0.1917, 0.8792], ["O", 0.8505, 0.7996, 0.7468], ["B", 0.4754, 0.8807, 0.6335], ["O", 0.1933, 0.1385, 0.692], ["O", 0.3494, 0.1556, 0.5267], ["O", 0.8803, 0.649, 0.831], ["O", 0.551, 0.9452, 0.641], ["O", 0.8346, 0.9563, 0.7193], ["B", 0.1994, 0.2994, 0.599], ["O", 0.9037, 0.0389, 0.7855], ["B", 0.5699, 0.9922, 0.6723], ["B", 0.3626, 0.2155, 0.6062], ["B", 0.1365, 0.0438, 0.6925], ["O", 0.8878, 0.4795, 0.6161], ["O", 0.8269, 0.3608, 0.8982], ["B", 0.951, 0.2297, 0.5464], ["O", 0.4492, 0.6932, 0.4896], ["O", 0.1811, 0.1552, 0.9261], ["O", 0.4321, 0.0457, 0.4848], ["O", 0.6392, 0.0601, 0.6776], ["B", 0.8931, 0.577, 0.8543], ["B", 0.2961, 0.5898, 0.9176], ["O", 0.9027, 0.9762, 0.6472], ["B", 0.7458, 0.2536, 0.7511], ["B", 0.4032, 0.8464, 0.8946], ["O", 0.401, 0.9305, 0.917], ["O", 0.3, 0.2551, 0.7247], ["B", 0.2199, 0.6783, 0.5055], ["O", 0.2831, 0.9776, 0.9575], ["O", 0.985, 0.274, 0.9578], ["O", 0.521, 0.7947, 0.7314], ["O", 0.7726, 0.4441, 0.6538], ["O", 0.0913, 0.083, 0.4597], ["B", 0.9475, 0.8934, 0.9677], ["B", 0.1823, 0.9498, 0.8124], ["B", 0.0544, 0.4645, 0.5], ["B", 0.1482, 0.5842, 0.4569], ["B", 0.3685, 0.1367, 0.4908], ["O", 0.8453, 0.4252, 0.4264], ["B", 0.4977, 0.5989, 0.8121], ["O", 0.2047, 0.7807, 0.6707], ["O", 0.5331, 0.9782, 0.5348], ["B", 0.1206, 0.3394, 0.5416], ["O", 0.7047, 0.7214, 0.5812], ["O", 0.3833, 0.9223, 0.7365], ["B", 0.1852, 0.0592, 0.4764], ["O", 0.4993, 0.9639, 0.7006], ["O", 0.8475, 0.5433, 0.4721], ["B", 0.9927, 0.7633, 0.6856], ["B", 0.5754, 0.7938, 0.9101], ["O", 0.1511, 0.1257, 0.987], ["O", 0.2967, 0.2924, 0.6131], ["O", 0.3308, 0.5656, 0.9469], ["B", 0.1544, 0.8583, 0.6879], ["O", 0.6162, 0.3698, 0.8436], ["B", 0.043, 0.0888, 0.889], ["Y", 0.0621, 0.2429, 0.666], ["B", 0.5774, 0.3028, 0.9323], ["O", 0.8715, 0.2387, 0.523], ["B", 0.8234, 0.8675, 0.4577], ["B", 0.6466, 0.9592, 0.935], ["O", 0.7971, 0.1591, 0.7578], ["O", 0.5026, 0.3873, 0.4742], ["O", 0.7173, 0.5626, 0.6087], ["B", 0.88, 0.2917, 0.96], ["Y", 0.2539, 0.0139, 0.8907], ["O", 0.5983, 0.6683, 0.9799], ["O", 0.4193, 0.842, 0.524], ["B", 0.7608, 0.9769, 0.5472], ["B", 0.6022, 0.1279, 0.9594], ["B", 0.7024, 0.9828, 0.4816], ["B", 0.8197, 0.2182, 0.8459], ["O", 0.9442, 0.178, 0.4699], ["O", 0.0573, 0.4876, 0.9248], ["O", 0.4138, 0.6431, 0.8179], ["B", 0.8824, 0.418, 0.6468], ["O", 0.0828, 0.039, 0.7275], ["O", 0.9164, 0.1406, 0.6715], ["O", 0.7454, 0.0006, 0.5132], ["Y", 0.6477, 0.383, 0.6885], ["B", 0.2941, 0.2368, 0.8776], ["B", 0.5256, 0.2754, 0.6367], ["O", 0.5649, 0.2999, 0.8977], ["O", 0.3769, 0.3624, 0.9859], ["O", 0.8614, 0.3125, 0.839], ["O", 0.7397, 0.8839, 0.5613], ["O", 0.7782, 0.253, 0.4712], ["O", 0.1512, 0.3524, 0.7012], ["O", 0.3223, 0.841, 0.8734], ["O", 0.9308, 0.1785, 0.5763], ["B", 0.1112, 0.7649, 0.8033], ["O", 0.301, 0.7097, 0.5243], ["O", 0.431, 0.8582, 0.6013], ["O", 0.13, 0.9841, 0.7821], ["Y", 0.7785, 0.1027, 0.7005], ["B", 0.7908, 0.8658, 0.7288], ["O", 0.1013, 0.2664, 0.4575], ["B", 0.3698, 0.9215, 0.9523], ["O", 0.0737, 0.5164, 0.4685], ["O", 0.8045, 0.1502, 0.8201], ["B", 0.4731, 0.7286, 0.4569], ["O", 0.6318, 0.7097, 0.9198], ["O", 0.5809, 0.5568, 0.8058], ["O", 0.765, 0.9583, 0.4543], ["O", 0.6293, 0.2634, 0.6266], ["O", 0.9422, 0.3598, 0.6641], ["B", 0.0347, 0.5473, 0.9544], ["O", 0.8165, 0.2303, 0.9394], ["B", 0.3924, 0.7478, 0.5131], ["O", 0.6206, 0.387, 0.9485], ["O", 0.8406, 0.484, 0.8508], ["B", 0.6898, 0.6201, 0.5804], ["O", 0.4593, 0.2145, 0.6186], ["B", 0.8393, 0.1155, 0.789], ["O", 0.2638, 0.6148, 0.8881], ["O", 0.6199, 0.1887, 0.5687], ["O", 0.7699, 0.1852, 0.6028], ["O", 0.185, 0.9724, 0.4955], ["B", 0.6905, 0.5789, 0.7425], ["O", 0.6882, 0.8513, 0.7209], ["B", 0.6259, 0.7718, 0.7303], ["B", 0.2116, 0.1582, 0.9592], ["Y", 0.9034, 0.6643, 0.7765], ["B", 0.5319, 0.0436, 0.5049], ["O", 0.7171, 0.9296, 0.9576], ["B", 0.7875, 0.5034, 0.6233], ["O", 0.3054, 0.2046, 0.9675], ["O", 0.1824, 0.8423, 0.8148], ["O", 0.2601, 0.0112, 0.5513], ["O", 0.3306, 0.1321, 0.5873], ["B", 0.4013, 0.0073, 0.7154], ["O", 0.6482, 0.5064, 0.7227], ["B", 0.5861, 0.2127, 0.5361], ["O", 0.0573, 0.8374, 0.7016], ["B", 0.6697, 0.2121, 0.5988], ["O", 0.5781, 0.8046, 0.5481], ["B", 0.1936, 0.7599, 0.6364], ["O", 0.0991, 0.747, 0.6225], ["O", 0.6043, 0.0576, 0.9335], ["O", 0.2648, 0.1229, 0.4709], ["O", 0.3422, 0.1539, 0.8762], ["O", 0.0268, 0.7895, 0.785], ["O", 0.366, 0.0956, 0.7074], ["B", 0.8775, 0.3867, 0.8659], ["O", 0.8428, 0.3589, 0.983], ["O", 0.6571, 0.6797, 0.7384], ["O", 0.0378, 0.7506, 0.5643], ["O", 0.7307, 0.3267, 0.7735], ["B", 0.0411, 0.5918, 0.7148], ["O", 0.2159, 0.3617, 0.9581], ["O", 0.5682, 0.1433, 0.5115], ["O", 0.5459, 0.6713, 0.4394], ["B", 0.4149, 0.3237, 0.4662], ["B", 0.6003, 0.3803, 0.8767], ["B", 0.7948, 0.5014, 0.4443], ["O", 0.6218, 0.4738, 0.8943], ["O", 0.6426, 0.5715, 0.5529], ["O", 0.4154, 0.2249, 0.4746], ["O", 0.2668, 0.4421, 0.7259], ["O", 0.7931, 0.5046, 0.5294], ["Y", 0.7174, 0.4476, 0.809], ["O", 0.7052, 0.5462, 0.4341], ["B", 0.811, 0.2592, 0.9053], ["O", 0.1418, 0.672, 0.8134], ["O", 0.7169, 0.2557, 0.7162], ["B", 0.8665, 0.5045, 0.5044], ["B", 0.511, 0.8781, 0.5362], ["B", 0.6443, 0.4708, 0.9284], ["O", 0.1141, 0.5852, 0.9743], ["B", 0.3653, 0.8034, 0.6232], ["O", 0.5751, 0.3164, 0.5282], ["B", 0.9615, 0.0529, 0.6609], ["O", 0.1161, 0.2783, 0.6171], ["B", 0.3007, 0.3094, 0.9696], ["O", 0.4147, 0.8202, 0.6554], ["O", 0.1226, 0.5395, 0.6997], ["O", 0.5993, 0.9949, 0.4763], ["O", 0.4181, 0.8628, 0.9752], ["O", 0.8142, 0.0434, 0.5671], ["O", 0.4798, 0.7748, 0.8958], ["B", 0.5704, 0.3856, 0.5027], ["O", 0.1248, 0.7118, 0.5134], ["O", 0.1377, 0.617, 0.4242], ["O", 0.0047, 0.5728, 0.7458], ["O", 0.9964, 0.6641, 0.6925], ["Y", 0.2778, 0.7091, 0.8413], ["B", 0.1082, 0.7792, 0.5405], ["O", 0.5473, 0.2224, 0.9534], ["Y", 0.0995, 0.3045, 0.9134], ["O", 0.9589, 0.4658, 0.5136], ["O", 0.6324, 0.4697, 0.5023], ["O", 0.7734, 0.7812, 0.4671], ["O", 0.2238, 0.0082, 0.8357], ["O", 0.9235, 0.8699, 0.4492], ["O", 0.6393, 0.1215, 0.9917], ["B", 0.2714, 0.1496, 0.7192], ["B", 0.0001, 0.4943, 0.8942], ["B", 0.8355, 0.1349, 0.5812], ["O", 0.9219, 0.8001, 0.6627], ["O", 0.9788, 0.8045, 0.9602], ["O", 0.6081, 0.8913, 0.9105], ["O", 0.9647, 0.8578, 0.6064], ["B", 0.3152, 0.1007, 0.5541], ["B", 0.1741, 0.4572, 0.7092], ["O", 0.197, 0.9511, 0.6893], ["Y", 0.9749, 0.9253, 0.7556], ["O", 0.1301, 0.4159, 0.5166], ["O", 0.7658, 0.5633, 0.7667], ["O", 0.9606, 0.5824, 0.8826], ["B", 0.2495, 0.3386, 0.7188], ["O", 0.0134, 0.1797, 0.8846], ["B", 0.6895, 0.5142, 0.5284], ["O", 0.1591, 0.8682, 0.5447], ["O", 0.2406, 0.3169, 0.879], ["O", 0.5095, 0.3388, 0.663], ["B", 0.2052, 0.9514, 0.5303]]}, "structure_after_r2scan": {"lattice_angstrom": [[13.113, 0.0, 0.0], [0.0, 13.113, 0.0], [0.0, 0.0, 38.44]], "sites_fractional": [["In", 0.9892, 0.9948, 0.427], ["In", 0.2703, 0.2611, 0.4326], ["In", 0.9897, 0.502, 0.4101], ["In", 0.2379, 0.7197, 0.4107], ["In", 0.4992, 0.9814, 0.4363], ["In", 0.782, 0.2843, 0.4244], ["In", 0.5289, 0.5059, 0.433], ["In", 0.7041, 0.7123, 0.4307], ["Sb", 0.1322, 0.3662, 0.3831], ["Sb", 0.38, 0.1193, 0.39], ["Sb", 0.1287, 0.8842, 0.3841], ["Sb", 0.3915, 0.6067, 0.3816], ["Sb", 0.6242, 0.372, 0.3843], ["Sb", 0.8778, 0.1294, 0.3845], ["Sb", 0.627, 0.8763, 0.3867], ["Sb", 0.8627, 0.6457, 0.3806], ["In", 0.0029, 0.2501, 0.3402], ["In", 0.2581, 0.0072, 0.3417], ["In", 0.0035, 0.7557, 0.3405], ["In", 0.2474, 0.4968, 0.3402], ["In", 0.4957, 0.2437, 0.3428], ["In", 0.749, 0.9982, 0.3422], ["In", 0.5036, 0.7556, 0.342], ["In", 0.7502, 0.5016, 0.3413], ["Sb", 0.125, 0.125, 0.2985], ["Sb", 0.375, 0.375, 0.2985], ["Sb", 0.125, 0.625, 0.2985], ["Sb", 0.375, 0.875, 0.2985], ["Sb", 0.625, 0.125, 0.2985], ["Sb", 0.875, 0.375, 0.2985], ["Sb", 0.625, 0.625, 0.2985], ["Sb", 0.875, 0.875, 0.2985], ["In", 0.0, 0.0, 0.2558], ["In", 0.25, 0.25, 0.2558], ["In", 0.0, 0.5, 0.2558], ["In", 0.25, 0.75, 0.2558], ["In", 0.5, 0.0, 0.2558], ["In", 0.75, 0.25, 0.2558], ["In", 0.5, 0.5, 0.2558], ["In", 0.75, 0.75, 0.2558], ["Sb", 0.125, 0.375, 0.2132], ["Sb", 0.375, 0.125, 0.2132], ["Sb", 0.125, 0.875, 0.2132], ["Sb", 0.375, 0.625, 0.2132], ["Sb", 0.625, 0.375, 0.2132], ["Sb", 0.875, 0.125, 0.2132], ["Sb", 0.625, 0.875, 0.2132], ["Sb", 0.875, 0.625, 0.2132], ["In", 0.0, 0.25, 0.1706], ["In", 0.25, 0.0, 0.1706], ["In", 0.0, 0.75, 0.1706], ["In", 0.25, 0.5, 0.1706], ["In", 0.5, 0.25, 0.1706], ["In", 0.75, 0.0, 0.1706], ["In", 0.5, 0.75, 0.1706], ["In", 0.75, 0.5, 0.1706], ["Sb", 0.125, 0.125, 0.1279], ["Sb", 0.375, 0.375, 0.1279], ["Sb", 0.125, 0.625, 0.1279], ["Sb", 0.375, 0.875, 0.1279], ["Sb", 0.625, 0.125, 0.1279], ["Sb", 0.875, 0.375, 0.1279], ["Sb", 0.625, 0.625, 0.1279], ["Sb", 0.875, 0.875, 0.1279], ["In", 0.9968, 0.9976, 0.0842], ["In", 0.2519, 0.2505, 0.0854], ["In", 0.0011, 0.4967, 0.0859], ["In", 0.2508, 0.7474, 0.0844], ["In", 0.5013, 0.0005, 0.0865], ["In", 0.7424, 0.2593, 0.0835], ["In", 0.4971, 0.502, 0.0825], ["In", 0.7425, 0.757, 0.0864], ["Sb", 0.1334, 0.3828, 0.0427], ["Sb", 0.3797, 0.1252, 0.0439], ["Sb", 0.1115, 0.8564, 0.0414], ["Sb", 0.3637, 0.621, 0.0381], ["Sb", 0.6332, 0.3946, 0.0381], ["Sb", 0.8695, 0.1267, 0.043], ["Sb", 0.6316, 0.8881, 0.0437], ["Sb", 0.8645, 0.6201, 0.0461], ["In", 0.0264, 0.229, 0.0076], ["In", 0.2341, 0.0029, 0.0103], ["In", 0.0055, 0.696, 0.9986], ["In", 0.2437, 0.4943, 0.9884], ["In", 0.495, 0.267, 0.0031], ["In", 0.743, 0.019, 0.9957], ["In", 0.494, 0.7667, 0.0071], ["In", 0.7879, 0.5038, 0.9899], ["B", 0.8976, 0.9, 0.6434], ["O", 0.2014, 0.6589, 0.4754], ["B", 0.6694, 0.8408, 0.5689], ["O", 0.2505, 0.7784, 0.6177], ["B", 0.4557, 0.9058, 0.7199], ["O", 0.9807, 0.3925, 0.8749], ["B", 0.003, 0.8062, 0.6027], ["O", 0.9228, 0.5703, 0.9627], ["O", 0.3858, 0.3804, 0.4424], ["O", 0.0625, 0.289, 0.5437], ["B", 0.6278, 0.6531, 0.9491], ["O", 0.222, 0.1136, 0.7504], ["B", 0.137, 0.0604, 0.7542], ["B", 0.8818, 0.2386, 0.4899], ["O", 0.0434, 0.0563, 0.6625], ["B", 0.0665, 0.2021, 0.4654], ["O", 0.8997, 0.9763, 0.9732], ["O", 0.2151, 0.3668, 0.5644], ["O", 0.4565, 0.8303, 0.4468], ["O", 0.0661, 0.9904, 0.896], ["O", 0.681, 0.5549, 0.9457], ["O", 0.7673, 0.1777, 0.8806], ["O", 0.829, 0.819, 0.7477], ["B", 0.4548, 0.8962, 0.6333], ["O", 0.1723, 0.1486, 0.6908], ["O", 0.3474, 0.1413, 0.5302], ["O", 0.8257, 0.6167, 0.828], ["O", 0.5364, 0.955, 0.6394], ["O", 0.8148, 0.9787, 0.7221], ["B", 0.2383, 0.3032, 0.5922], ["O", 0.8857, 0.0646, 0.7861], ["B", 0.5568, 0.0119, 0.6686], ["B", 0.3869, 0.1949, 0.6049], ["B", 0.1143, 0.0554, 0.6927], ["O", 0.8966, 0.5249, 0.6128], ["O", 0.8213, 0.3435, 0.8972], ["B", 0.9704, 0.2469, 0.55], ["O", 0.427, 0.7054, 0.4899], ["O", 0.1685, 0.1504, 0.9262], ["O", 0.4439, 0.0635, 0.484], ["O", 0.6302, 0.0768, 0.6727], ["B", 0.8621, 0.549, 0.851], ["B", 0.2789, 0.5842, 0.914], ["O", 0.872, 0.9995, 0.651], ["B", 0.7367, 0.2786, 0.75], ["B", 0.3836, 0.8393, 0.8939], ["O", 0.3823, 0.9227, 0.9164], ["O", 0.2683, 0.2721, 0.7252], ["B", 0.1971, 0.7139, 0.506], ["O", 0.2721, 0.9772, 0.958], ["O", 0.9724, 0.2746, 0.9578], ["O", 0.5021, 0.819, 0.726], ["O", 0.7855, 0.4524, 0.6457], ["O", 0.0905, 0.0937, 0.4635], ["B", 0.9325, 0.89, 0.965], ["B", 0.1618, 0.9618, 0.813], ["B", 0.0416, 0.4887, 0.506], ["B", 0.1231, 0.6043, 0.4596], ["B", 0.3631, 0.134, 0.4937], ["O", 0.8531, 0.4312, 0.4362], ["B", 0.4671, 0.6157, 0.8051], ["O", 0.182, 0.7882, 0.6753], ["O", 0.5355, 0.9982, 0.5352], ["B", 0.1322, 0.3669, 0.5439], ["O", 0.7045, 0.7594, 0.5886], ["O", 0.3693, 0.949, 0.7334], ["B", 0.1805, 0.059, 0.4808], ["O", 0.4865, 0.9929, 0.6982], ["O", 0.8234, 0.5471, 0.4827], ["B", 0.9636, 0.7818, 0.6882], ["B", 0.5563, 0.7891, 0.9087], ["O", 0.1424, 0.1261, 0.9877], ["O", 0.3412, 0.2845, 0.5961], ["O", 0.3143, 0.5616, 0.9433], ["B", 0.131, 0.8684, 0.691], ["O", 0.6032, 0.3959, 0.8383], ["B", 0.0262, 0.078, 0.8939], ["Y", 0.0634, 0.2477, 0.6539], ["B", 0.5679, 0.3082, 0.9262], ["O", 0.8953, 0.2381, 0.5255], ["B", 0.8275, 0.8769, 0.4617], ["B", 0.6277, 0.9576, 0.9313], ["O", 0.772, 0.1779, 0.758], ["O", 0.5165, 0.3796, 0.4823], ["O", 0.7198, 0.5952, 0.612], ["B", 0.8664, 0.2878, 0.9597], ["Y", 0.2393, 0.012, 0.8925], ["O", 0.5996, 0.6763, 0.981], ["O", 0.4245, 0.8605, 0.5232], ["B", 0.762, 0.0105, 0.5542], ["B", 0.5853, 0.1292, 0.9533], ["B", 0.7144, 0.0064, 0.4874], ["B", 0.7984, 0.201, 0.847], ["O", 0.964, 0.2205, 0.468], ["O", 0.0379, 0.4879, 0.9219], ["O", 0.3801, 0.6537, 0.811], ["B", 0.8953, 0.4403, 0.6358], ["O", 0.062, 0.0539, 0.7279], ["O", 0.9049, 0.1648, 0.6719], ["O", 0.7505, 0.0285, 0.5197], ["Y", 0.6526, 0.3971, 0.6804], ["B", 0.281, 0.2312, 0.8772], ["B", 0.5236, 0.2713, 0.6414], ["O", 0.5595, 0.3112, 0.8914], ["O", 0.3681, 0.3598, 0.9831], ["O", 0.8669, 0.2773, 0.841], ["O", 0.7281, 0.9256, 0.5707], ["O", 0.7886, 0.2548, 0.4767], ["O", 0.1256, 0.3587, 0.6946], ["O", 0.3019, 0.836, 0.8727], ["O", 0.9449, 0.207, 0.5821], ["B", 0.0759, 0.7844, 0.8085], ["O", 0.2784, 0.7633, 0.5194], ["O", 0.4179, 0.8542, 0.6023], ["O", 0.1134, 0.9978, 0.7821], ["Y", 0.764, 0.1222, 0.6998], ["B", 0.7717, 0.8863, 0.7292], ["O", 0.1375, 0.2726, 0.4627], ["B", 0.3575, 0.9189, 0.9525], ["O", 0.0511, 0.5439, 0.4753], ["O", 0.7598, 0.148, 0.8197], ["B", 0.4796, 0.7384, 0.4605], ["O", 0.6128, 0.7067, 0.9193], ["O", 0.5538, 0.5806, 0.7993], ["O", 0.7817, 0.9746, 0.4626], ["O", 0.6266, 0.2771, 0.6281], ["O", 0.9601, 0.3735, 0.6458], ["B", 0.0177, 0.546, 0.9521], ["O", 0.8048, 0.22, 0.9403], ["B", 0.38, 0.7753, 0.5107], ["O", 0.6077, 0.3902, 0.9445], ["O", 0.828, 0.4506, 0.846], ["B", 0.693, 0.6581, 0.5846], ["O", 0.4652, 0.1937, 0.6282], ["B", 0.8095, 0.1304, 0.789], ["O", 0.2453, 0.6086, 0.8845], ["O", 0.6199, 0.1872, 0.5731], ["O", 0.7763, 0.2314, 0.6007], ["O", 0.1643, 0.978, 0.5023], ["B", 0.6774, 0.6031, 0.7327], ["O", 0.6709, 0.872, 0.7195], ["B", 0.6057, 0.7914, 0.7235], ["B", 0.2015, 0.1553, 0.9592], ["Y", 0.8784, 0.6854, 0.7794], ["B", 0.538, 0.0645, 0.5056], ["O", 0.6962, 0.9298, 0.9549], ["B", 0.7951, 0.5335, 0.6215], ["O", 0.296, 0.201, 0.9663], ["O", 0.1583, 0.8537, 0.8151], ["O", 0.2539, 0.0021, 0.5568], ["O", 0.3575, 0.1042, 0.5904], ["B", 0.3871, 0.0342, 0.7127], ["O", 0.6553, 0.5213, 0.7132], ["B", 0.5911, 0.2238, 0.5411], ["O", 0.0331, 0.8499, 0.7047], ["B", 0.6717, 0.2306, 0.6], ["O", 0.5797, 0.8291, 0.5518], ["B", 0.1686, 0.7801, 0.6403], ["O", 0.0713, 0.7804, 0.6283], ["O", 0.5877, 0.0567, 0.9282], ["O", 0.2685, 0.1058, 0.4737], ["O", 0.3308, 0.1492, 0.8779], ["O", 0.9886, 0.8162, 0.793], ["O", 0.3485, 0.1214, 0.7054], ["B", 0.8715, 0.3611, 0.8639], ["O", 0.8259, 0.3556, 0.9816], ["O", 0.6276, 0.6936, 0.7238], ["O", 0.0065, 0.7632, 0.5705], ["O", 0.7302, 0.3555, 0.7715], ["B", 0.0073, 0.6086, 0.7149], ["O", 0.2044, 0.3564, 0.9567], ["O", 0.5646, 0.1675, 0.5138], ["O", 0.5486, 0.6686, 0.4466], ["B", 0.4287, 0.3295, 0.4696], ["B", 0.5947, 0.3956, 0.872], ["B", 0.7922, 0.5053, 0.4515], ["O", 0.6231, 0.4831, 0.8918], ["O", 0.6506, 0.6152, 0.5556], ["O", 0.3837, 0.2405, 0.4793], ["O", 0.2119, 0.453, 0.7292], ["O", 0.7817, 0.5013, 0.5398], ["Y", 0.6998, 0.4821, 0.8043], ["O", 0.706, 0.5445, 0.4369], ["B", 0.7982, 0.2446, 0.9057], ["O", 0.0965, 0.6891, 0.819], ["O", 0.7143, 0.2802, 0.7142], ["B", 0.8526, 0.5072, 0.5138], ["B", 0.5138, 0.8978, 0.5366], ["B", 0.6371, 0.4758, 0.9263], ["O", 0.0996, 0.5827, 0.9714], ["B", 0.3399, 0.8237, 0.625], ["O", 0.5924, 0.3298, 0.5382], ["B", 0.9403, 0.0725, 0.6621], ["O", 0.1683, 0.2672, 0.6142], ["B", 0.2913, 0.3058, 0.9677], ["O", 0.3807, 0.8598, 0.6567], ["O", 0.0672, 0.5366, 0.6978], ["O", 0.6138, 0.0217, 0.479], ["O", 0.4082, 0.8644, 0.9758], ["O", 0.8222, 0.0754, 0.573], ["O", 0.4599, 0.768, 0.895], ["B", 0.575, 0.3955, 0.5119], ["O", 0.1046, 0.7218, 0.5218], ["O", 0.1179, 0.6128, 0.4247], ["O", 0.9843, 0.6045, 0.7482], ["O", 0.9663, 0.6811, 0.6923], ["Y", 0.2478, 0.7114, 0.8395], ["B", 0.0807, 0.7902, 0.5476], ["O", 0.5361, 0.2258, 0.9462], ["Y", 0.0855, 0.2991, 0.9132], ["O", 0.9491, 0.4753, 0.5213], ["O", 0.6155, 0.4912, 0.5133], ["O", 0.7703, 0.7942, 0.4699], ["O", 0.2019, 0.0175, 0.8373], ["O", 0.9266, 0.8732, 0.4514], ["O", 0.6162, 0.1226, 0.9865], ["B", 0.2498, 0.165, 0.7179], ["B", 0.9804, 0.4856, 0.8914], ["B", 0.8447, 0.1699, 0.584], ["O", 0.8895, 0.8254, 0.668], ["O", 0.9676, 0.8015, 0.959], ["O", 0.5875, 0.8872, 0.9079], ["O", 0.9301, 0.8763, 0.6107], ["B", 0.3209, 0.0832, 0.5577], ["B", 0.1279, 0.4614, 0.7073], ["O", 0.1732, 0.9613, 0.6906], ["Y", 0.9525, 0.9465, 0.758], ["O", 0.1253, 0.4471, 0.5206], ["O", 0.7408, 0.6015, 0.7609], ["O", 0.9292, 0.5672, 0.8784], ["B", 0.2125, 0.3511, 0.7179], ["O", 0.9941, 0.1679, 0.8899], ["B", 0.6826, 0.5347, 0.5363], ["O", 0.1265, 0.8817, 0.5521], ["O", 0.2243, 0.3091, 0.8778], ["O", 0.5048, 0.3376, 0.6664], ["B", 0.1864, 0.9537, 0.5363]]}, "definitions": "The barrier for holes is the channel's valence edge less the insulator's, and that for electrons is the insulator's conduction edge less the channel's. By our own rule, the glass's valence edge passes over one filled level for every 20 anions, which in oxides usually puts it 0.2 to 0.7 eV under the highest, and with nitrogen can put it further. Its conduction edge passes over up to as many empty levels that are spread over fewer than ten atoms.", "notes_on_the_results": {"caveats": ["The channel has next to no gap in this calculation, and any that the real one has would lower the barrier for electrons."]}, "run_times": ["r²SCAN and HSE06 on the channel's crystal in our DFT code (8 atoms): 59 s on 16 vCPUs (AMD EPYC).", "melt, quench and vibrations of the glass with PET-MAD, 6 runs (125 atoms): 1,963 to 2,619 s each on 4 vCPUs (AMD EPYC).", "r²SCAN relaxation of the glass in our DFT code, 6 runs (125 atoms): 328 to 1,206 s each on 16 vCPUs (Intel Xeon).", "levels of the glass in our DFT code, once with HSE06 and twice with dielectric-dependent PBE0, 6 runs (125 atoms): 418 to 707 s each on 16 vCPUs (Intel Xeon).", "melt and quench of the insulator on the channel with PET-MAD, 10 runs (325 atoms): 1,484 to 2,326 s each on 16 vCPUs (AMD EPYC, Intel Xeon).", "r²SCAN relaxation of the stack in our DFT code, 10 runs (325 atoms): 506 to 1,696 s each on 16 vCPUs (AMD EPYC, Intel Xeon)."]}